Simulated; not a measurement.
{"series": "A free film of polar orthorhombic (Pca2₁) Hf0.5Zr0.5O2 with (001) faces, at its crystal's own lattice, with 2 × (H2O taken up) on each face of the cell", "what_changes": "the thickness", "about": "These values are gathered from the members' own records, and the series may have further members that aren't given here. A pair of members is compared in the methods that have both. The methods disagree on it if two put it in opposite orders, each by more than any stated margin, and it's otherwise too close to tell if one is within that margin. Signs are counted likewise. A percentage is null where the mean size is within the margin. Agreement between methods doesn't show that they're right.", "quantities": [{"quantity": "the film's energy over the compound's usual crystal, against free H2O at 0 K, in meV per cation", "methods_and_checks": ["Single points, in VASP unless another code is named, on r²SCAN+rVV10 structures that the learned potential PET-MAD searched, at 0 K with static nuclei. One-shot HSE06 is HSE06's energy and levels on r²SCAN+rVV10's orbitals, without self-consistency. r²SCAN+rVV10's adsorption energies of water, with no vibrations, against 10 heats measured on oxides' powders: 39% off on average (our mark is 25%), and 10 are too large in size; the changes between them are 59% off (mark 50%), and 26 of 33 go the right way. This missed our marks. r²SCAN+rVV10's adsorption energies of water and ammonia, with no vibrations, against 6 from thermal desorption off single faces of TiO2 and MgO: 24% off on average (our mark is 25%), and 5 are too large in size; the changes between them are 40% off (mark 50%), and 6 of 6 go the right way. This met our marks. r²SCAN+rVV10's surface energies with water, against 7 measured on powders: 62% off on average (our mark is 25%), and 0 are too large in size; the changes between them are 92% off (mark 50%), and 13 of 17 go the right way. This missed our marks. A search with twice the effort, from another seed, found a lower form, by over 0.02 J/m², in 3 of 34 films with an ending or moved ions that keep their phase. The largest gain was 0.09 J/m², or 8% of their mean surface energy. The records give the forms so found, but a film with no such start may have missed as much."], "members": [{"member": "2 layers", "note": "A film that we count as having left this phase is 0.13 J/m² lower in r²SCAN+rVV10. Its faces have over 11 μC/cm² of uncancelled charge. Any faces with which it leaves its phase are passed over, so its faces needn't be those that it has at other thicknesses. Its polar shift is only rough, and can be off by up to 40% of the crystal's. It's taken from its middle cations' bonded anions alone, as the film is too thin or too rearranged for their whole cages.", "r²SCAN+rVV10": -18.4, "r²SCAN": -24.4, "PBEsol": -59.5, "LDA": -344.9, "one-shot HSE06": 101.7, "HSE06": 97.5}, {"member": "4 layers", "note": "A film that we count as having left this phase is 0.18 J/m² lower in r²SCAN+rVV10. Its faces have over 11 μC/cm² of uncancelled charge. Any faces with which it leaves its phase are passed over, so its faces needn't be those that it has at other thicknesses.", "r²SCAN+rVV10": 53.4, "r²SCAN": 48.6, "PBEsol": 37.5, "LDA": -107.4, "one-shot HSE06": 105.0, "HSE06": 102.8}, {"member": "6 layers", "note": "It has left its phase, as it was cut, and its middle fits the monoclinic (P2₁/c) crystal.", "r²SCAN+rVV10": 5.1, "r²SCAN": 0.1, "PBEsol": -11.9, "LDA": -120.7, "one-shot HSE06": 24.8, "HSE06": 23.2}, {"member": "8 layers", "note": "It has left its phase, as it was cut, and its middle fits the monoclinic (P2₁/c) crystal.", "r²SCAN+rVV10": 15.5, "r²SCAN": 12.6, "PBEsol": 1.8, "LDA": -85.8, "one-shot HSE06": 27.6, "HSE06": 26.3}], "agreement": {"margin": 3.0, "all methods": {"on_each_member's_sign": {"agree": 0, "disagree": 4}, "on_each_pair's_order": {"agree": 2, "disagree": 3, "too_close_to_tell": 1}}, "r²SCAN against r²SCAN+rVV10": {"on_each_member's_sign": {"agree": 3, "disagree": 0, "too_close_to_tell": 1}, "on_each_pair's_order": {"agree": 6, "disagree": 0}, "mean_difference": -4.67, "mean_absolute_difference_as_percent_of_the_mean_size": 20.2, "mean_absolute_difference_in_changes_between_members_as_percent_of_their_mean_size": 4.2}, "PBEsol against r²SCAN+rVV10": {"on_each_member's_sign": {"agree": 2, "disagree": 1, "too_close_to_tell": 1}, "on_each_pair's_order": {"agree": 6, "disagree": 0}, "mean_difference": -21.9, "mean_absolute_difference_as_percent_of_the_mean_size": 94.9, "mean_absolute_difference_in_changes_between_members_as_percent_of_their_mean_size": 36.9}, "LDA against r²SCAN+rVV10": {"on_each_member's_sign": {"agree": 1, "disagree": 3}, "on_each_pair's_order": {"agree": 5, "disagree": 1}, "mean_difference": -179.0, "mean_absolute_difference_as_percent_of_the_mean_size": 773.2, "mean_absolute_difference_in_changes_between_members_as_percent_of_their_mean_size": 314.7}, "one-shot HSE06 against r²SCAN+rVV10": {"on_each_member's_sign": {"agree": 3, "disagree": 1}, "on_each_pair's_order": {"agree": 3, "disagree": 2, "too_close_to_tell": 1}, "mean_difference": 50.9, "mean_absolute_difference_as_percent_of_the_mean_size": 220.2, "mean_absolute_difference_in_changes_between_members_as_percent_of_their_mean_size": 157.6}, "HSE06 against r²SCAN+rVV10": {"on_each_member's_sign": {"agree": 3, "disagree": 1}, "on_each_pair's_order": {"agree": 4, "disagree": 2}, "mean_difference": 48.6, "mean_absolute_difference_as_percent_of_the_mean_size": 210.2, "mean_absolute_difference_in_changes_between_members_as_percent_of_their_mean_size": 153.5}}}, {"quantity": "the film's gap, in eV", "methods_and_checks": ["Single points, in VASP unless another code is named, on r²SCAN+rVV10 structures that the learned potential PET-MAD searched, at 0 K with static nuclei. One-shot HSE06 is HSE06's energy and levels on r²SCAN+rVV10's orbitals, without self-consistency. The crystals' ionisation energies in HSE06, one-shot or self-consistent, against 9 from photoemission on oxides and GaN: 7% off on average (our mark is 10%), and 3 are too large in size; the changes between them are 71% off (mark 50%), and 24 of 27 go the right way. This missed our marks. A search with twice the effort, from another seed, found a lower form, by over 0.02 J/m², in 3 of 34 films with an ending or moved ions that keep their phase. The largest gain was 0.09 J/m², or 8% of their mean surface energy. The records give the forms so found, but a film with no such start may have missed as much. With hydrogen on the faces, the levels depend on which of several nearly tied arrangements is lowest. In 33 of our first 94 watered films with several forms, those within 0.1 eV of each other differed by over 0.5 eV in the vacuum's step, and by up to 1.9 eV, or 30% of an ionisation energy. One-shot gaps are wider than self-consistent ones by 10% in TiO2, 32% in CeO2, and within 5% of them in our other compounds that had both."], "members": [{"member": "2 layers", "note": "A film that we count as having left this phase is 0.13 J/m² lower in r²SCAN+rVV10. Its faces have over 11 μC/cm² of uncancelled charge. Any faces with which it leaves its phase are passed over, so its faces needn't be those that it has at other thicknesses. Its polar shift is only rough, and can be off by up to 40% of the crystal's. It's taken from its middle cations' bonded anions alone, as the film is too thin or too rearranged for their whole cages.", "r²SCAN+rVV10": 4.53, "one-shot HSE06": 5.54, "HSE06": 5.43}, {"member": "4 layers", "note": "A film that we count as having left this phase is 0.18 J/m² lower in r²SCAN+rVV10. Its faces have over 11 μC/cm² of uncancelled charge. Any faces with which it leaves its phase are passed over, so its faces needn't be those that it has at other thicknesses.", "r²SCAN+rVV10": 3.76, "one-shot HSE06": 4.79, "HSE06": 4.47}, {"member": "6 layers", "note": "It has left its phase, as it was cut, and its middle fits the monoclinic (P2₁/c) crystal.", "r²SCAN+rVV10": 4.44, "one-shot HSE06": 5.2, "HSE06": 5.09}, {"member": "8 layers", "note": "It has left its phase, as it was cut, and its middle fits the monoclinic (P2₁/c) crystal.", "r²SCAN+rVV10": 4.4, "one-shot HSE06": 5.15, "HSE06": 5.05}], "agreement": {"margin": 0.05, "all methods": {"on_each_member's_sign": {"agree": 4, "disagree": 0}, "on_each_pair's_order": {"agree": 5, "disagree": 0, "too_close_to_tell": 1}}, "one-shot HSE06 against r²SCAN+rVV10": {"on_each_member's_sign": {"agree": 4, "disagree": 0}, "on_each_pair's_order": {"agree": 5, "disagree": 0, "too_close_to_tell": 1}, "mean_difference": 0.887, "mean_absolute_difference_as_percent_of_the_mean_size": 20.7, "mean_absolute_difference_in_changes_between_members_as_percent_of_their_mean_size": 46.4}, "HSE06 against r²SCAN+rVV10": {"on_each_member's_sign": {"agree": 4, "disagree": 0}, "on_each_pair's_order": {"agree": 5, "disagree": 0, "too_close_to_tell": 1}, "mean_difference": 0.727, "mean_absolute_difference_as_percent_of_the_mean_size": 17.0, "mean_absolute_difference_in_changes_between_members_as_percent_of_their_mean_size": 34.5}}}, {"quantity": "the vacuum's level beside the polarisation's negative face, over that beside its positive one, in eV", "methods_and_checks": ["Single points, in VASP unless another code is named, on r²SCAN+rVV10 structures that the learned potential PET-MAD searched, at 0 K with static nuclei. One-shot HSE06 is HSE06's energy and levels on r²SCAN+rVV10's orbitals, without self-consistency. It hasn't been checked against measurements. A search with twice the effort, from another seed, found a lower form, by over 0.02 J/m², in 3 of 34 films with an ending or moved ions that keep their phase. The largest gain was 0.09 J/m², or 8% of their mean surface energy. The records give the forms so found, but a film with no such start may have missed as much. With hydrogen on the faces, the levels depend on which of several nearly tied arrangements is lowest. In 33 of our first 94 watered films with several forms, those within 0.1 eV of each other differed by over 0.5 eV in the vacuum's step, and by up to 1.9 eV, or 30% of an ionisation energy."], "members": [{"member": "2 layers", "note": "A film that we count as having left this phase is 0.13 J/m² lower in r²SCAN+rVV10. Its faces have over 11 μC/cm² of uncancelled charge. Any faces with which it leaves its phase are passed over, so its faces needn't be those that it has at other thicknesses. Its polar shift is only rough, and can be off by up to 40% of the crystal's. It's taken from its middle cations' bonded anions alone, as the film is too thin or too rearranged for their whole cages.", "r²SCAN+rVV10": 0.33, "r²SCAN": 0.33, "PBEsol": 0.26, "LDA": 0.26}, {"member": "4 layers", "note": "A film that we count as having left this phase is 0.18 J/m² lower in r²SCAN+rVV10. Its faces have over 11 μC/cm² of uncancelled charge. Any faces with which it leaves its phase are passed over, so its faces needn't be those that it has at other thicknesses.", "r²SCAN+rVV10": 0.57, "r²SCAN": 0.57, "PBEsol": 0.44, "LDA": 0.46}, {"member": "6 layers", "note": "It has left its phase, as it was cut, and its middle fits the monoclinic (P2₁/c) crystal.", "r²SCAN+rVV10": 0.44, "r²SCAN": 0.44, "PBEsol": 0.43, "LDA": 0.44}, {"member": "8 layers", "note": "It has left its phase, as it was cut, and its middle fits the monoclinic (P2₁/c) crystal.", "r²SCAN+rVV10": 0.0, "r²SCAN": 0.0, "PBEsol": 0.0, "LDA": 0.0}], "agreement": {"margin": 0.05, "all methods": {"on_each_member's_sign": {"agree": 3, "disagree": 0, "too_close_to_tell": 1}, "on_each_pair's_order": {"agree": 5, "disagree": 0, "too_close_to_tell": 1}}, "r²SCAN against r²SCAN+rVV10": {"on_each_member's_sign": {"agree": 3, "disagree": 0, "too_close_to_tell": 1}, "on_each_pair's_order": {"agree": 6, "disagree": 0}, "mean_difference": 0.0, "mean_absolute_difference_as_percent_of_the_mean_size": 0.0, "mean_absolute_difference_in_changes_between_members_as_percent_of_their_mean_size": 0.0}, "PBEsol against r²SCAN+rVV10": {"on_each_member's_sign": {"agree": 3, "disagree": 0, "too_close_to_tell": 1}, "on_each_pair's_order": {"agree": 5, "disagree": 0, "too_close_to_tell": 1}, "mean_difference": -0.0525, "mean_absolute_difference_as_percent_of_the_mean_size": 15.7, "mean_absolute_difference_in_changes_between_members_as_percent_of_their_mean_size": 24.7}, "LDA against r²SCAN+rVV10": {"on_each_member's_sign": {"agree": 3, "disagree": 0, "too_close_to_tell": 1}, "on_each_pair's_order": {"agree": 5, "disagree": 0, "too_close_to_tell": 1}, "mean_difference": -0.045, "mean_absolute_difference_as_percent_of_the_mean_size": 13.4, "mean_absolute_difference_in_changes_between_members_as_percent_of_their_mean_size": 22.0}}}, {"quantity": "the polar shift in the film's middle, as a percentage of the crystal's", "methods_and_checks": ["Single points, in VASP unless another code is named, on r²SCAN+rVV10 structures that the learned potential PET-MAD searched, at 0 K with static nuclei. One-shot HSE06 is HSE06's energy and levels on r²SCAN+rVV10's orbitals, without self-consistency. It hasn't been checked against measurements. A search with twice the effort, from another seed, found a lower form, by over 0.02 J/m², in 3 of 34 films with an ending or moved ions that keep their phase. The largest gain was 0.09 J/m², or 8% of their mean surface energy. The records give the forms so found, but a film with no such start may have missed as much. With hydrogen on the faces, the levels depend on which of several nearly tied arrangements is lowest. In 33 of our first 94 watered films with several forms, those within 0.1 eV of each other differed by over 0.5 eV in the vacuum's step, and by up to 1.9 eV, or 30% of an ionisation energy."], "members": [{"member": "2 layers", "note": "A film that we count as having left this phase is 0.13 J/m² lower in r²SCAN+rVV10. Its faces have over 11 μC/cm² of uncancelled charge. Any faces with which it leaves its phase are passed over, so its faces needn't be those that it has at other thicknesses. Its polar shift is only rough, and can be off by up to 40% of the crystal's. It's taken from its middle cations' bonded anions alone, as the film is too thin or too rearranged for their whole cages."}, {"member": "4 layers", "note": "A film that we count as having left this phase is 0.18 J/m² lower in r²SCAN+rVV10. Its faces have over 11 μC/cm² of uncancelled charge. Any faces with which it leaves its phase are passed over, so its faces needn't be those that it has at other thicknesses."}, {"member": "6 layers", "note": "It has left its phase, as it was cut, and its middle fits the monoclinic (P2₁/c) crystal."}, {"member": "8 layers", "note": "It has left its phase, as it was cut, and its middle fits the monoclinic (P2₁/c) crystal."}]}]}